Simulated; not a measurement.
{"formula": "TaNi2Te2S", "space_group": "P2_1/m", "property": "plasma frequency and Fermi velocity", "method": {"name": "r²SCAN+rVV10", "program": "The DFT code and BoltzTraP2 26.3.1", "known_error": "In our tests on 28 metals, its plasma frequencies missed the measured ones by 13% in the median and were mostly too high, most of all in the magnets Fe and FeSn, at 1.7 and 2.6 times the measured."}, "notes": ["BoltzTraP2 interpolated the bands from 608 irreducible k-points. The sums over the Fermi surface are at 300 K, without spin–orbit coupling. The plasma frequency is Drude's, unscreened. All electrons are taken to have one mean free path λ, which isn't calculated. Correlations that make electrons heavier are left out."], "values": {"plasma_frequency_eV": 1.84, "rms_fermi_velocity_1e5_m_per_s": 2.31, "resistivity_times_mean_free_path_1e-16_ohm_m2": 35.6, "lowest_plasma_frequency_eV": 1.25, "highest_plasma_frequency_eV": 2.35, "resistivity_times_mean_free_path_along_best_axis_1e-16_ohm_m2": 23.0, "resistivity_times_mean_free_path_along_worst_axis_1e-16_ohm_m2": 68.7}, "structure": {"cell": {"a": 7.224, "b": 3.693, "c": 10.032, "beta": 108.53}, "sites": [["Ni", "2e", 0.0484, 0.25, 0.4347], ["Ni", "2e", 0.585, 0.25, 0.0841], ["Ta", "2e", 0.2122, 0.25, 0.711], ["Te", "2e", 0.7063, 0.25, 0.4852], ["Te", "2e", 0.9689, 0.25, 0.1665], ["S", "2e", 0.5408, 0.25, 0.8513]], "relaxed_in": "r²SCAN+rVV10", "starting_structure": "a calculated one, made by putting other elements into a structure from the Materials Project or the Crystallography Open Database and relaxing it with the learned potential PET-OMat"}, "ground_state": {"method": "r²SCAN+rVV10", "program": "dft", "energy_above_hull_meV_per_atom": 50, "magnetic_order": "none"}, "notes_on_the_results": {"notes": ["The plasma frequency is 2.35 eV along b, 1.74 at 3° from [101] and 1.25 at 17° from [10−1], with a root mean square of 1.84. On their own k-mesh, these sums have 0.51 states per eV and atom at the Fermi level.", "The resistivity times λ is 23.0 × 10⁻¹⁶ Ω m² along b, 38.1 along [101] and 68.7 at 20° from [10−1], with a harmonic mean of 35.6."]}, "run_times": {"this_property": ["r²SCAN+rVV10 single point with band energies, 5 runs (12 atoms, 168 k-points): from 25 s (bands at 234 k-points) to 32 s (bands at 608 k-points) on 16 vCPUs, summing to 2.4 min.", "BoltzTraP2, band interpolation and Boltzmann transport, 3 runs (12 atoms, 6 bands): from 2 s (95 irreducible k-points) to 3 s (608 irreducible k-points) on 4 vCPUs (AMD EPYC), summing to 7 s.", "Together these used 38 vCPU-minutes."]}}